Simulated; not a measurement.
{"formula": "Na6MnSe4", "space_group": "P6_3mc", "property": "spontaneous polarisation and its reversal", "method": {"name": "r²SCAN+rVV10, by the Berry phase along a path from a relaxed non-polar structure, at 0 K", "program": "The DFT code, with our own scripts for that structure, the path, the branch and the barrier", "known_error": "In our tests on 22 ferroelectric phases, the polarisation at 0 K was typically 28% from the one measured at finite temperature and usually too high, by half or more in all five with barriers under 5 meV per atom. At worst it was 6.6 times the measured one in SrBi₂Ta₂O₉ and 3.5 times in Sn₂P₂S₆, or 1.9 and 2.3 times other published values, which we took up only after seeing those misses. No measurement tests the barrier or the field."}, "notes": ["The polarisation by this route is the change from the reference, a non-polar structure halfway to the reversed crystal, on the one branch that the Berry phase follows over 7 points of a path from there to the crystal, which are interpolated and not relaxed. It is the charge that this route carries, and one that moves other atoms, or turns whole molecules, can give another size or the opposite sign.", "The reference was relaxed with its symmetry held, and is given with its own axes, origin and order of sites.", "The shifts of the crystal's sites run from the reference to the crystal, and are measured from the mean of the Se atoms.", "The reference is the top of the path. Another route could be easier.", "The remaining notes are on the crystal's structure and ground state.", "Without a U, the gap in r²SCAN+rVV10 of a compound with moments on an open d shell can be several times too narrow.", "r²SCAN+rVV10 can choose the wrong magnetic order, or give one to a crystal that really has none."], "caution": "Some of these results are doubtful; see the notes after them.", "values": {"spontaneous_polarisation_μC_per_cm2": null, "switching_barrier_upper_bound_meV_per_atom": 50.5, "polar_well_depth_upper_bound_meV_per_atom": 50.5, "ideal_switching_field_upper_bound_MV_per_cm": null, "polarisation_by_this_route_μC_per_cm2": 3.4, "its_components_along_the_axes_μC_per_cm2": {"c": -3.4}, "quanta_between_branches_μC_per_cm2": {"c": 21.4}, "shifts_along_the_polarisation_Å": {"Na1": 0.66, "Na2": 0.09, "Mn": -0.84, "Se1": 0.2, "Se2": -0.07}, "reference_band_gap_eV": 2.01, "reference_energy_above_the_crystal_meV_per_atom": 50.5, "reference_structure": {"space_group": "P6_3/mmc", "cell": {"a": 9.588, "c": 6.369}, "sites": [["Na", "6g", 0.5, 0, 0], ["Na", "6h", 0.8478, 0.6956, 0.25], ["Mn", "2c", "1/3", "2/3", 0.25], ["Se", "2d", "1/3", "2/3", 0.75], ["Se", "6h", 0.1834, 0.3668, 0.25]]}}, "structure": {"cell": {"a": 9.307, "c": 7.145}, "sites": [["Na", "6c", 0.1475, 0.8525, 0], ["Na", "6c", 0.4701, 0.5299, 0.33], ["Mn", "2b", "1/3", "2/3", 0.7102], ["Se", "2b", "1/3", "2/3", 0.0637], ["Se", "6c", 0.1849, 0.8151, 0.6014]], "relaxed_in": "r²SCAN+rVV10", "starting_structure": "a measured one from the Crystallography Open Database"}, "ground_state": {"method": "r²SCAN+rVV10", "program": "dft", "energy_above_hull_meV_per_atom": 0, "magnetic_order": "antiferromagnetic"}, "notes_on_the_results": {"notes": ["The polarisation is given as this route's and not as the crystal's, since the route carries so little charge for its barrier that a field is unlikely to drive it.", "No switching field is given, since that needs a clear barrier, and a polarisation that is sizeable and grows steadily all along the path.", "The path has a gap at every point that was calculated."]}, "run_times": {"this_property": ["r²SCAN+rVV10 relaxation, 2 runs (44 atoms, 16 k-points, spin-polarised): 3.4 min (2 steps) and 9.2 min (8 steps) on 16 vCPUs (AMD EPYC).", "r²SCAN+rVV10 single point (44 atoms, 45 k-points, spin-polarised): 2.5 min on 16 vCPUs (AMD EPYC).", "r²SCAN+rVV10 single point with band energies, 2 runs (44 atoms, 45 k-points, spin-polarised): 4.2 min (bands at 42 k-points) and 4.4 min (bands at 28 k-points) on 16 vCPUs.", "r²SCAN+rVV10 single point with Berry-phase polarisation, 7 runs (44 atoms, 3×3×3 k-mesh, spin-polarised): 8.7 to 19 min each on 16 vCPUs, summing to 95 min.", "Together these used 32 vCPU-hours."]}}